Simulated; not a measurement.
{"formula": "AuAl", "space_group": "P2_1/m", "property": "electric field gradients and quadrupole couplings", "method": {"name": "r²SCAN", "program": "dft", "known_error": "These runs use's own PAW data, which differ from the ground state's."}, "notes": ["The gradients are for atoms at rest. Vzz is the tensor's principal value of largest size. A coupling is the size of eQVzz/h, for the isotope's tabulated quadrupole moment Q (Stone, IAEA, INDC(NDS)-0833, 2021). A site's number counts its element's sites in the structure's order.", "Spin–orbit coupling is left out, which can move the gradients at and beside Au. In our tests it moved some heavy elements' by next to nothing, and Bi's in Bi₂Se₃ by over half."], "caution": "Some of these results are doubtful; see the notes after them.", "values": {"sites": {"Au1": {"Vzz_1e21_V_per_m2": -17.2, "asymmetry": 0.52, "Vzz_axis": "at 48° to its shortest bond (to Al)", "isotope": "197Au", "quadrupole_coupling_size_MHz": 227, "highest_NQR_line_MHz": 118}, "Au2": {"Vzz_1e21_V_per_m2": -16.5, "asymmetry": 0.68, "Vzz_axis": "at 53° to its shortest bond (to Al)", "isotope": "197Au", "quadrupole_coupling_size_MHz": 218, "highest_NQR_line_MHz": 117}, "Al1": {"Vzz_1e21_V_per_m2": 1.3, "asymmetry": 0.72, "isotope": "27Al", "quadrupole_coupling_size_MHz": 4.62, "highest_NQR_line_MHz": 1.28}, "Al2": {"Vzz_1e21_V_per_m2": -1.71, "asymmetry": 0.77, "isotope": "27Al", "quadrupole_coupling_size_MHz": 6.05, "highest_NQR_line_MHz": 1.66}}}, "structure": {"cell": {"a": 6.339, "b": 3.378, "c": 6.403, "beta": 92.9}, "sites": [["Au", "2e", 0.1879, 0.25, 0.5068], ["Au", "2e", 0.3084, 0.25, 0.9769], ["Al", "2e", 0.5475, 0.25, 0.3212], ["Al", "2e", 0.9193, 0.25, 0.8196]], "relaxed_in": "r²SCAN", "starting_structure": "a calculated one from the Materials Project"}, "ground_state": {"method": "r²SCAN", "program": "dft", "energy_above_hull_meV_per_atom": null, "magnetic_order": "none"}, "notes_on_the_results": {"notes": ["By Löwdin's projections in the DFT code, Au1's d orbitals hold 9.58 electrons, and dxy + dx²−y² − (dxz + dyz)/2 − dz² is +0.04, with z along the axis of Vzz; Au2's d orbitals hold 9.58 electrons, and dxy + dx²−y² − (dxz + dyz)/2 − dz² is +0.02, with z along the axis of Vzz. These counts move charge from anions to cations, so they compare only between sites with like neighbours, and to about 0.03 electron. A positive imbalance makes Vzz more positive, but uneven p orbitals, which aren't counted, often outweigh it.", "The gradient at Au1 and Au2 is less sure than the known error says. Those of linear gold(I) were 11 to 38% too small, and those of square-planar gold(III) up to 1.9 mm/s off, most of all where the measured one is near zero.", "At Al1 and Al2, a coarser mesh of k-points may change the gradient by up to a quarter, or by 0.04 × 10²¹ V/m² where it is small."]}, "run_times": {"this_property": ["r²SCAN single point with electric field gradients (8 atoms, 2,912 k-points): 69 s on 16 vCPUs (Intel Xeon).", "r²SCAN single point with electric field gradients on a coarser k-mesh as a check (8 atoms, 1,300 k-points): 88 s on 4 vCPUs (Intel Xeon).", "r²SCAN single point (8 atoms, 660 k-points): 8 s on 16 vCPUs (AMD EPYC).", "Together these used 26 vCPU-minutes."]}}